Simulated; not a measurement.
{"formula": "U2Mo3Si4", "space_group": "P2_1/c", "property": "surface energy and work function", "of": {"face": "(0 0 1)", "termination": "half a plane of Mo, with 2 Si at 0.75 Å, U at 1.19 Å, Mo at 1.56 Å, U at 1.94 Å, 2 Si at 2.38 Å, 2 Mo at 3.15 Å and 2 Si at 3.92 Å beneath it as cut"}, "method": {"name": "r²SCAN on a slab", "program": "dft", "known_error": "In our r²SCAN tests on four faces of Fe and Ni, work functions were 0.25 to 1.0 eV too low, and Fe's mean surface energy matched measurement; other magnets' are untested."}, "notes": ["The slab was started in the crystal's magnetic order, and no other was tried at the face.", "Its f electrons can settle in other orbitals than the crystal's, which isn't checked directly. In our tests that moved a metal's surface energy by about 0.1 J/m², and made an oxide's far too high.", "The surface stress is rough: in our test on one face of a metal, it went from 0.8 to 1.9 N/m with the mesh and the thickness.", "The moments are sizes, for each element's outermost atoms, however deep those lie. Each is within a sphere whose radius is about 0.4 of its atom's shortest bond, so a change in that bond at the face changes the value by that alone.", "The cut leaves half of one plane on each side, and a face that ends in a whole plane can have very different values.", "The cut breaks 16.7 Mo–Si (2.56 to 2.64 Å), 12.5 U–Si (2.82 to 3.03 Å), 8.4 U–Mo (3.24 Å), 4.2 Mo–Mo (3.06 Å) and 4.2 U–U (3.56 Å) bonds per nm², for the two new faces together.", "The slab is bare and stoichiometric. A learned potential (PET-OMat) chose its cut and starting positions, from which r²SCAN relaxed it. A reconstruction may have been missed, and no other thickness was tried.", "The values leave out spin–orbit coupling.", "The remaining notes are on the crystal's structure and ground state.", "A partly filled 5f shell has several states in r²SCAN, and a calculation can end in one that is up to 0.1 eV per atom above the lowest, with another gap and another ranking of the magnetic orders. In our tests, r²SCAN's volumes for metals with moments on uranium ran from 4% too small to 7% too large.", "DFT can miss strong correlation in the 5f bands of uranium, so the real states at the Fermi level may be quite different.", "r²SCAN can give a metal moments that are too large, or that the real one lacks, and can choose the wrong order."], "caution": "The crystal's structure or ground state is in some doubt; see the notes after the results.", "values": {"surface_energy_J_per_m2": 2.13, "work_function_eV": 3.99, "tensile_surface_stress_averaged_over_directions_N_per_m": 3.1, "outer_atoms_move_out_from_slab_middle_A": {"Mo": -0.56}, "moment_within_spheres_of_topmost_atoms_μB": {"U": 2.32, "Mo": 0.2}, "their_moment_within_spheres_in_the_crystal_μB": {"U": 1.97, "Mo": 0.14}}, "structure": {"cell": {"a": 6.901, "b": 6.935, "c": 6.729, "beta": 109.41}, "sites": [["U", "4e", 0.3116, 0.1659, 0.4412], ["Mo", "2a", 0, 0, 0], ["Mo", "4e", 0.2569, 0.6648, 0.2464], ["Si", "4e", 0.0036, 0.6332, 0.8689], ["Si", "4e", 0.4079, 0.5435, 0.6265]], "relaxed_in": "r²SCAN", "starting_structure": "a calculated one from the Materials Project", "slab": {"atoms": 36, "thickness_A": 12.7, "surface_cell": {"a": 6.9, "b": 6.93, "gamma": 90.0}}}, "ground_state": {"method": "r²SCAN", "program": "dft", "energy_above_hull_meV_per_atom": 0, "magnetic_order": "ferromagnetic"}, "notes_on_the_results": {"notes": ["Relaxing forms new U–Mo bonds of 2.24 Å in place of severed ones.", "Another cut of this face gives 2.08 J/m², as the mean of its two sides.", "Another cut of this face gives 2.07 J/m².", "The remaining notes are on the crystal's structure and ground state.", "The ground state's moments on uranium are the spins alone, without the orbital moments that spin–orbit coupling brings. The real moments on uranium, and their order, may be quite different, and in many such metals they vanish."]}, "run_times": {"this_property": ["The learned potential PET-OMat, first guess at the structure, which DFT may not use (18 atoms): 15 s on 4 vCPUs (AMD EPYC).", "The learned potential PET-OMat, screening and relaxations of candidate slabs, 3 runs (at most 96 atoms): from 48 s (1 face) to 3.7 min (15 faces) on 16 vCPUs (AMD EPYC), summing to 5.8 min.", "r²SCAN relaxation in a fixed cell, 5 runs (spin-polarised, cell with vacuum): from 4.4 min to 12 min (both of those: 36 atoms, 36 k-points, 6 steps) on 16 vCPUs (Intel Xeon), summing to 38 min.", "r²SCAN single point, 9 runs (spin-polarised): from 1.7 min (18 atoms, 720 k-points) to 11 min (72 atoms, 32 k-points, cell with vacuum) on 16 vCPUs (Intel Xeon), summing to 49 min.", "Together these used 25 vCPU-hours.", "These runs were for 5 cuts of its faces together."]}}